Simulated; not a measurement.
{"formula": "RbTl2PuI6", "space_group": "R3", "property": "band gap", "method": {"name": "HSE06, without phonons or spin–orbit coupling", "program": "dft", "known_error": "We have no test on such magnets, and in our tests on four magnetic dioxides of actinides HSE06 missed the measured gap by 0.3 eV on average."}, "notes": ["The least direct gap is taken within one spin.", "Spin–orbit coupling, which is left out, splits a partly filled f shell, and may change this gap markedly.", "Coordinates of k are in the reciprocal axes of the conventional cell.", "The remaining notes are on the crystal's structure and ground state.", "A partly filled 5f shell has several states in r²SCAN, and a calculation can end in one that is up to 0.1 eV per atom above the lowest, with another gap and another ranking of the magnetic orders.", "r²SCAN puts the filled 5f levels of plutonium too high and the empty ones too low, so the real gap may be much wider than r²SCAN's, as it was by 1.5 to 2 eV in our tests of three dioxides.", "r²SCAN+rVV10 can choose the wrong magnetic order, or give one to a crystal that really has none."], "caution": "The crystal's structure or ground state is in some doubt; see the notes after the results.", "values": {"band_gap_eV": 2.52, "gap_type": "indirect", "valence_top_at": "Γ", "conduction_bottom_at": "zone-boundary point k = (0.5, 0, 0.5)", "least_direct_gap_eV": 2.56, "least_direct_gap_at": "Γ", "band_gap_with_spin_orbit_eV": null}, "structure": {"cell": {"a": 8.668, "c": 21.87}, "sites": [["Rb", "3a", 0, 0, 0], ["Tl", "3a", 0, 0, 0.199], ["Tl", "3a", 0, 0, 0.7209], ["Pu", "3a", 0, 0, 0.5174], ["I", "9b", 0.0573, 0.3539, 0.105], ["I", "9b", 0.0641, 0.6889, 0.273]], "relaxed_in": "r²SCAN+rVV10", "starting_structure": "a calculated one from the Alexandria database"}, "ground_state": {"method": "r²SCAN+rVV10", "program": "dft", "energy_above_hull_meV_per_atom": 51, "band_gap_eV": 1.05, "band_gap_with_spin_orbit_eV": 0.89, "magnetic_order": "ferromagnetic", "kind_of_order_is_decided_in_this_method": false}, "notes_on_the_results": {"notes": ["Both edges belong to the majority spin.", "HSE06 with spin–orbit coupling isn't set up here for magnets. The change that the coupling makes in r²SCAN+rVV10 would leave a gap of 2.36 eV, but what it does to this partly filled shell there needn't hold in HSE06.", "The remaining notes are on the crystal's structure and ground state.", "The ground state's moments on plutonium are the spins alone, without the orbital moments that spin–orbit coupling brings. The real moments on plutonium, and their order, may be quite different, or they may vanish.", "The magnetic order is undecided, since the lowest states are too close to rank with confidence.", "A distortion to a lower symmetry strains the crystal by up to 0.4% and shifts atoms by up to 0.03 Å, which is averaged out in the structure that is given."]}, "run_times": {"this_property": ["HSE06 single point with band energies, 2 runs (10 atoms, 3×3×3 k-mesh, bands at 9 k-points, spin-polarised): 14 to 15 min each on 32 vCPUs (Intel Xeon).", "PBEsol+U single point, 3 runs (10 atoms, 8 k-points, spin-polarised): 42 s to 4.2 min each on 4 vCPUs, summing to 5.6 min.", "PBEsol+U search for the lowest filling of the orbitals (10 atoms, 8 k-points, spin-polarised, light settings): 6.6 min on 4 vCPUs (Intel Xeon).", "Together these used 17 vCPU-hours."]}}